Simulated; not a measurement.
{"formula": "Sr2FeGeO6", "space_group": "Fm-3m", "property": "relaxed structure and formation energy", "method": {"name": "r²SCAN+U (U = 2.5 eV on Fe)", "program": "dft", "known_error": "On oxides and halides with a U in our tests, it missed measured formation enthalpies by 0.03 eV per atom and volumes by 1% on average. Its competing phases and elements may have used any of our builds. Put on one zero, their energies agreed within 0.13 meV per atom in nine of ten, but about one magnetic run in fifty ended in another state."}, "notes": ["A learned potential took the relaxation's first steps, and DFT finished it. No distortion of lower symmetry was looked for, except any that an order of spins or orbitals brings, so the crystal may be unstable against one.", "The hull is built from a list of measured and predicted phases of these elements, in the same method. Most of those were relaxed by a learned potential and then loosely by DFT, which in a few left the potential's cell as it was.", "The energies of the metals with a U, and of O₂, F₂ and Cl₂, each have a shift that is fitted to measured formation enthalpies.", "The states at the Fermi level are averaged over about 0.1 eV.", "The formation energy is relative to fcc Sr (ferromagnetic in r²SCAN, unlike the real metal; the moments lower that metal by about 8 meV per Sr atom), Fe's fitted energy, diamond Ge and O₂'s fitted energy.", "Our list of phases has no other structure of this formula, so none was compared.", "r²SCAN+U can choose the wrong magnetic order, or give one to a crystal that really has none."], "caution": "Some of these results are doubtful; see the notes after them.", "structure": {"cell": {"a": 7.683}, "sites": [["Sr", "8c", 0.25, 0.25, 0.25], ["Fe", "4a", 0, 0, 0], ["Ge", "4b", 0.5, 0.5, 0.5], ["O", "24e", 0.2535, 0, 0]], "relaxed_in": "r²SCAN+U (U = 2.5 eV on Fe)", "before_relaxation": {"source": "a calculated one from the Alexandria database", "space_group": "Fm-3m", "cell": {"a": 7.852}, "sites": [["Sr", "8c", 0.25, 0.25, 0.25], ["Fe", "4a", 0, 0, 0], ["Ge", "4b", 0.5, 0.5, 0.5], ["O", "24e", 0.2568, 0, 0]]}}, "values": {"formation_energy_eV_per_atom": -2.357, "energy_above_hull_meV_per_atom": 67, "band_gap_eV": 0.0, "states_at_fermi_level_per_eV_per_atom": 0.34, "unenhanced_sommerfeld_coefficient_mJ_per_K2_per_mol_of_atoms": 0.81, "density_g_per_cm3": 5.86, "volume_Å3_per_atom": 11.34, "magnetic_order": "ferromagnetic", "kind_of_order_is_decided_in_this_method": true, "net_moment_μB_per_formula_unit": 4.1, "dimensions_of_bonding": 3, "is_polar": false, "nearest_neighbours_Å": {"Ge–O": 1.89, "Fe–O": 1.95, "Sr–O": 2.72}, "neighbours": {"Sr": "12 O at 2.72 Å [SrO₁₂ cuboctahedron]", "Fe": "6 O at 1.95 Å [FeO₆ octahedron]", "Ge": "6 O at 1.89 Å [GeO₆ octahedron]", "O": "1 Ge at 1.89 Å, 1 Fe at 1.95 Å (Ge–O–Fe 180°) and 4 Sr at 2.72 Å"}, "shortest_distances_of_other_pairs_Å": {"Sr–Fe": 3.33, "Sr–Ge": 3.33, "Sr–Sr": 3.84, "Fe–Ge": 3.84}, "lowest_mixture_of_other_formulas": [{"formula": "SrFeO3", "space_group": "Pm-3m", "share_of_atoms": 0.5, "formation_energy_eV_per_atom": -2.236, "structure_is_from": "the Materials Project"}, {"formula": "SrGeO3", "space_group": "P-1", "share_of_atoms": 0.5, "formation_energy_eV_per_atom": -2.61, "structure_is_from": "the Materials Project"}], "energy_above_that_mixture_meV_per_atom": 67}, "notes_on_the_results": {"notes": ["Through its 12 O, Sr shares faces with 6 Sr, 4 Fe and 4 Ge, and corners with 12 Sr. Through its 6 O, Fe shares faces with 8 Sr, and corners with 6 Ge. Through its 6 O, Ge shares faces with 8 Sr, and corners with 6 Fe.", "Occupations of the d shells' natural orbitals, out of 1 for each spin, with U = 2.5 eV on Fe: Fe, majority 1.00 × 3, 0.90 × 2 and minority 0.28 × 2, 0.15 × 3.", "The electrons with a U may settle in several states, and this is the lowest that a search found in this cell.", "The crystal comes out as a metal with its U, which suits insulators: a U favours moments, and an order of charges or orbitals that would open a gap can be missed."]}, "run_times": {"relaxation_and_ground_state": ["The learned potential PET-OMat, first guess at the structure, which DFT may not use (10 atoms): 6 s on 4 vCPUs (AMD EPYC).", "r²SCAN+U single point, 16 runs: from 6 s (10 atoms, 6×6×6 k-mesh, light settings) to 18 s (10 atoms, 1,024 k-points, spin-polarised) on 4 vCPUs (AMD EPYC), summing to 2.9 min.", "r²SCAN+U single point, 3 runs (spin-polarised): from 15 s (20 atoms, 500 k-points) to 39 s (40 atoms, 256 k-points) on 16 vCPUs (AMD EPYC), summing to 75 s.", "r²SCAN+U search for the lowest filling of the orbitals, 2 runs (10 atoms, 3×3×3 k-mesh, spin-polarised, light settings): 4 to 5 s each on 4 vCPUs (AMD EPYC).", "r²SCAN+U relaxation, 3 runs (spin-polarised): from 14 s (10 atoms, 7×7×7 k-mesh, 8 steps) to 37 s (40 atoms, 100 k-points, 5 steps) on 16 vCPUs (AMD EPYC), summing to 70 s.", "r²SCAN+U single point with band energies (10 atoms, 1,024 k-points, bands at 72 k-points, spin-polarised): 13 s on 16 vCPUs (AMD EPYC).", "r²SCAN+U single point with band energies (10 atoms, 1,024 k-points, bands at 5 k-points, spin-polarised): 14 s on 4 vCPUs (AMD EPYC).", "Together these used 56 vCPU-minutes."]}}